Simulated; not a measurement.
{"formula": "ScCo4Ge2", "space_group": "P4_2/mnm", "property": "electric field gradients and quadrupole couplings", "method": {"name": "r²SCAN", "program": "dft", "known_error": "In our tests on 74 crystals, none a known magnet or with a U, 83 quadrupole couplings lay typically 10% from the measured ones, but small ones can be far off, and in four salts with nearly degenerate d orbitals Fe's Mössbauer splittings were mostly 1.6 to 3 times too large."}, "notes": ["The gradients are for atoms at rest. Vzz is the tensor's principal value of largest size. A coupling is the size of eQVzz/h, for the isotope's tabulated quadrupole moment Q (Stone, IAEA, INDC(NDS)-0833, 2021).", "The gradients are those of the magnetic state, whose order, uneven filling of the orbitals or slight distortion can give a site a gradient or an asymmetry that the structure's symmetry forbids. Where it makes a site's atoms differ, the largest is given. An NQR line leaves out the hyperfine field of that order, which would split it.", "The remaining notes are on the crystal's structure and ground state.", "r²SCAN puts the magnetic metals Cr, Fe and Co too low in energy beside many of their compounds, so one that has been made can seem unstable, most of all where that element is among its competing phases.", "r²SCAN can give a metal moments that are too large, or that the real one lacks, and can choose the wrong order."], "caution": "Some of these results are doubtful; see the notes after them.", "values": {"sites": {"Sc": {"Vzz_1e21_V_per_m2": 1.99, "asymmetry": 0.45, "Vzz_axis": "along c", "isotope": "45Sc", "quadrupole_coupling_size_MHz": 10.6, "highest_NQR_line_MHz": 2.22}, "Co": {"Vzz_1e21_V_per_m2": 1.99, "asymmetry": 0.32, "isotope": "59Co", "quadrupole_coupling_size_MHz": 20.2, "highest_NQR_line_MHz": 4.29}, "Ge": {"Vzz_1e21_V_per_m2": -4.19, "asymmetry": 0.02, "isotope": "73Ge", "quadrupole_coupling_size_MHz": 19.9, "highest_NQR_line_MHz": 3.31}}}, "structure": {"cell": {"a": 6.918, "c": 3.911}, "sites": [["Sc", "2a", 0, 0, 0], ["Co", "8i", 0.1433, 0.5988, 0], ["Ge", "4f", 0.2879, 0.2879, 0]], "relaxed_in": "r²SCAN", "starting_structure": "a calculated one from the Alexandria database"}, "ground_state": {"method": "r²SCAN", "program": "dft", "energy_above_hull_meV_per_atom": 49, "magnetic_order": "ferromagnetic"}, "notes_on_the_results": {"notes": ["At Co and Ge, a coarser mesh of k-points may change the gradient by up to a quarter, or by 0.04 × 10²¹ V/m² where it is small."]}, "run_times": {"this_property": ["r²SCAN single point with electric field gradients, 2 runs (14 atoms, spin-polarised): 36 s (450 k-points) and 69 s (980 k-points) on 16 vCPUs (AMD EPYC)."]}}